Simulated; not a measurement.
{"formula": "Sr5YIn6", "space_group": "Immm", "property": "electric field gradients and quadrupole couplings", "method": {"name": "r²SCAN", "program": "dft", "known_error": "In our tests on 74 crystals, 83 quadrupole couplings of various elements lay typically 10% from the measured ones, and within 25% four times in five, though small ones can be far off."}, "notes": ["The gradients are for atoms at rest. Vzz is the tensor's principal value of largest size. A coupling is the size of eQVzz/h, for the isotope's tabulated quadrupole moment Q (Stone, IAEA, INDC(NDS)-0833, 2021). A site's number counts its element's sites in the structure's order.", "Spin–orbit coupling is left out, which can move the gradients at and beside In. In our tests it moved some heavy elements' by next to nothing, and Bi's in Bi₂Se₃ by over half."], "caution": "Some of these results are doubtful; see the notes after them.", "structure": {"cell": {"a": 5.734, "b": 7.793, "c": 17.188}, "sites": [["Sr", "2a", 0, 0, 0], ["Sr", "4i", 0, 0, 0.3169], ["Sr", "4j", 0.5, 0, 0.159], ["Y", "2d", 0.5, 0, 0.5], ["In", "4h", 0, 0.2085, 0.5], ["In", "8l", 0, 0.2793, 0.1581]], "relaxed_in": "r²SCAN", "starting_structure": "a calculated one from the Alexandria database"}, "values": {"sites": {"Sr1": {"Vzz_1e21_V_per_m2": -3.4, "asymmetry": 0.61, "isotope": "87Sr", "quadrupole_coupling_size_MHz": 25.1, "highest_NQR_line_MHz": 4.06}, "Sr2": {"Vzz_1e21_V_per_m2": 1.69, "asymmetry": 0.89, "isotope": "87Sr", "quadrupole_coupling_size_MHz": 12.5, "highest_NQR_line_MHz": 1.94}, "Sr3": {"Vzz_1e21_V_per_m2": 0.57, "asymmetry": 0.04, "isotope": "87Sr", "quadrupole_coupling_size_MHz": 4.18, "highest_NQR_line_MHz": 0.697}, "Y": {"Vzz_1e21_V_per_m2": -3.74, "asymmetry": 0.7}, "In1": {"Vzz_1e21_V_per_m2": 5.18, "asymmetry": 0.11, "Vzz_axis": "along c", "isotope": "115In", "quadrupole_coupling_size_MHz": 96.7, "highest_NQR_line_MHz": 16.1}, "In2": {"Vzz_1e21_V_per_m2": -4.23, "asymmetry": 0.26, "Vzz_axis": "along its bonds to Sr and Y", "isotope": "115In", "quadrupole_coupling_size_MHz": 78.9, "highest_NQR_line_MHz": 13.1}}}, "ground_state": {"method": "r²SCAN", "program": "dft", "energy_above_hull_meV_per_atom": 22, "magnetic_order": "none"}, "notes_on_the_results": {"notes": ["By Löwdin's projections, In1's p orbital along the axis of Vzz holds 0.68 electrons, and the two across it 0.74 each on average; In2's p orbital along the axis of Vzz holds 0.77 electrons, and the two across it 0.71 each on average. These counts move charge from anions to cations, so they compare only between sites with like neighbours, and to about 0.03 electron. In our tests an imbalance of under 0.2 electron followed the gradient poorly.", "At Sr1, Sr2, Sr3 and Y, a coarser mesh of k-points may change the gradient by up to a quarter, or by 0.04 × 10²¹ V/m² where it is small.", "Where the asymmetry is near 1, Vzz's sign and axis say little."]}, "run_times": {"this_property": ["r²SCAN single point with electric field gradients, 2 runs (12 atoms): 11 s (240 k-points) and 16 s (480 k-points) on 16 vCPUs (AMD EPYC).", "r²SCAN single point (12 atoms, 240 k-points): 14 s on 16 vCPUs (AMD EPYC).", "Together these used 11 vCPU-minutes."]}}